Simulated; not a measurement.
{"formula": "CuSi", "space_group": "Immm", "property": "plasma frequency and Fermi velocity", "method": {"name": "r²SCAN", "program": "The DFT code and BoltzTraP2 26.3.1", "known_error": "In our tests on 28 metals, its plasma frequencies missed the measured ones by 13% in the median and were mostly too high, most of all in the magnets Fe and FeSn, at 1.7 and 2.6 times the measured."}, "notes": ["BoltzTraP2 interpolated the bands from 4245 irreducible k-points. The sums over the Fermi surface are at 300 K, without spin–orbit coupling. The plasma frequency is Drude's, unscreened. All electrons are taken to have one mean free path λ, which isn't calculated. Correlations that make electrons heavier are left out."], "values": {"plasma_frequency_eV": 6.49, "rms_fermi_velocity_1e5_m_per_s": 9.65, "resistivity_times_mean_free_path_1e-16_ohm_m2": 12.0, "lowest_plasma_frequency_eV": 6.28, "highest_plasma_frequency_eV": 6.6, "resistivity_times_mean_free_path_along_best_axis_1e-16_ohm_m2": 10.9, "resistivity_times_mean_free_path_along_worst_axis_1e-16_ohm_m2": 13.1}, "structure": {"cell": {"a": 2.512, "b": 3.641, "c": 12.084}, "sites": [["Cu", "4i", 0, 0, 0.1817], ["Si", "4i", 0, 0, 0.4007]], "relaxed_in": "r²SCAN", "starting_structure": "a calculated one from the Alexandria database"}, "ground_state": {"method": "r²SCAN", "program": "dft", "energy_above_hull_meV_per_atom": 127, "magnetic_order": "none"}, "notes_on_the_results": {"notes": ["The plasma frequency is 6.60 eV along b, 6.58 along a and 6.28 along c, with a root mean square of 6.49. On their own k-mesh, these sums have 0.24 states per eV and atom at the Fermi level.", "The resistivity times λ is 10.9 × 10⁻¹⁶ Ω m² along b, 12.2 along a and 13.1 along c, with a harmonic mean of 12.0."]}, "run_times": {"this_property": ["r²SCAN single point with band energies, 5 runs (4 atoms, 972 k-points): from 8 s (bands at 229 k-points) to 14 s (bands at 591 k-points) on 4 vCPUs (AMD EPYC), summing to 58 s.", "r²SCAN single point with band energies, 3 runs (4 atoms, 972 k-points): from 9 s (bands at 2,123 k-points) to 12 s (bands at 1,547 k-points) on 16 vCPUs (AMD EPYC), summing to 30 s.", "BoltzTraP2, band interpolation and Boltzmann transport, 3 runs (4 atoms, 3 bands): from 8 s (229 irreducible k-points) to 15 s (1,547 irreducible k-points) on 4 vCPUs (Intel Xeon), summing to 31 s.", "BoltzTraP2, band interpolation and Boltzmann transport (4 atoms, 3 bands, 4,245 irreducible k-points): 53 s on 32 vCPUs (Intel Xeon).", "Together these used 42 vCPU-minutes."]}}